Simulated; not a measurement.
{"formula": "MgFe2SnO6", "space_group": "R3", "property": "effective masses", "method": {"name": "r²SCAN+U without spin–orbit coupling or phonons, as the bare bands' conductivity masses, averaged over each edge's carriers at 300 K", "program": "The DFT code and BoltzTraP2 26.3.1"}, "notes": ["A carrier's mass is the harmonic mean over directions.", "The distance to the next band is the least at one k-point, among the states within 0.1 eV of the edge.", "A density-of-states mass is that of one band with both spins which would hold as many carriers.", "The moments are held in their order, which a real crystal may have lost at 300 K. Another order, even of nearly the same energy, can halve or double a heavy mass.", "These masses can depend strongly on the U, and with the same U two codes differed by a quarter in one of our tests. Real carriers in such a crystal may hop as small polarons, which are left out.", "Coordinates of k are in the reciprocal axes of the conventional cell.", "The remaining notes are on the crystal's structure and ground state.", "In our tests on oxides, the gap in r²SCAN with a U missed measured ones by 0.5 eV on average, and was about as often too wide as too narrow.", "r²SCAN+U can choose the wrong magnetic order, or give one to a crystal that really has none."], "caution": "Some of these results are doubtful; see the notes after them.", "structure": {"cell": {"a": 5.162, "c": 13.922}, "sites": [["Mg", "3a", 0, 0, 0], ["Fe", "3a", 0, 0, 0.2113], ["Fe", "3a", 0, 0, 0.7095], ["Sn", "3a", 0, 0, 0.5016], ["O", "9b", 0.034, 0.3579, 0.7722], ["O", "9b", 0.0405, 0.6811, 0.2716]], "relaxed_in": "r²SCAN+U (U = 2.5 eV on Fe)", "starting_structure": "a calculated one from the Alexandria database"}, "values": {"electron_mass_mₑ": 6.5, "electron_masses_by_direction_mₑ": {"in the ab plane": 4.8, "along c": 22}, "electron_density_of_states_mass_mₑ": 7.7, "effective_density_of_conduction_states_at_300_K_per_cm3": 5.4e+20, "conduction_bottom_at": "zone-boundary point k = (0, 0, 1.5)", "distance_to_the_next_conduction_band_of_its_spin_eV": 0.04, "distance_to_the_conduction_bottom_of_the_other_spin_eV": 0.03, "hole_mass_mₑ": 2.9, "hole_masses_by_direction_mₑ": {"in the ab plane": 2.5, "along c": 4.1}, "hole_density_of_states_mass_mₑ": 3.2, "effective_density_of_valence_states_at_300_K_per_cm3": 1.4e+20, "valence_top_at": "near k = (0, 0, 0.99)", "distance_to_the_next_valence_band_of_its_spin_eV": 0.0, "distance_to_the_valence_top_of_the_other_spin_eV": 0.06}, "ground_state": {"method": "r²SCAN+U", "program": "dft", "energy_above_hull_meV_per_atom": 36, "magnetic_order": "ferrimagnetic"}, "notes_on_the_results": {"notes": ["The remaining notes are on the crystal's structure and ground state.", "Its opposed Fe moments are equal, as in an antiferromagnet, and it counts as ferrimagnetic only because no symmetry relates their sites."], "on_the_method": {"known_error": "We have no test on magnets or on bands as narrow as its electrons', whose masses depend strongly on the functional and the U, and whose real carriers often hop as small polarons."}}, "run_times": {"this_property": ["r²SCAN+U single point with band energies, 5 runs (10 atoms, 7×7×7 k-mesh, spin-polarised): from 13 s (bands at 78 k-points) to 29 s (bands at 320 k-points) on 16 vCPUs (AMD EPYC), summing to 1.7 min.", "r²SCAN+U single point with band energies (10 atoms, 7×7×7 k-mesh, bands at 1 k-point, spin-polarised): 22 s on 4 vCPUs (AMD EPYC).", "BoltzTraP2, band interpolation and Boltzmann transport (10 atoms, 10 bands, 603 irreducible k-points): 10 s on 4 vCPUs (AMD EPYC).", "Together these used 29 vCPU-minutes."]}}